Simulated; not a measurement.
{"formula": "HfRh6In5", "space_group": "Cmmm", "property": "Bader charges", "method": {"name": "r²SCAN, with Bader's analysis of the density", "program": "our DFT code", "known_error": "In our tests on over 100 crystals, our DFT code's and VASP's mean charges of an element differed by 0.01 e in the median, and by about 0.3 e at most, in perchlorates, where our DFT code's match a calculation with all the electrons."}, "notes": ["Sites are numbered by element in the order of the structure's list, and are given only where an element's atoms differ by 0.05 e or more.", "A Bader charge is not an oxidation state: in a salt it's usually smaller, and in an alloy it also counts how the atoms share the space.", "Our own script averages the atoms' charges, and gives any maximum of the density on a bond between two like atoms of a non-metal or metalloid to those atoms.", "Electrons between the atoms, as in an electride, count as an atom's unless the density has a maximum there.", "The values leave out spin–orbit coupling."], "values": {"mean_charges_e": {"Hf": 1.75, "Rh": -0.81, "In": 0.62}, "charges_of_unlike_sites_e": {"Rh1": -0.87, "Rh2": -0.78}, "mean_basin_volumes_Å3": {"Hf": 12.5, "Rh": 18.3, "In": 15.2}}, "structure": {"cell": {"a": 4.407, "b": 13.236, "c": 6.799}, "sites": [["Hf", "2a", 0, 0, 0], ["Rh", "4l", 0, 0.5, 0.2464], ["Rh", "8n", 0, 0.1657, 0.2484], ["In", "2d", 0, 0, 0.5], ["In", "4i", 0, 0.3334, 0], ["In", "4j", 0, 0.3345, 0.5]], "relaxed_in": "r²SCAN", "starting_structure": "a calculated one from the Alexandria database"}, "ground_state": {"method": "r²SCAN", "program": "our DFT code", "energy_above_hull_meV_per_atom": 0, "magnetic_order": "none"}, "run_times": {"this_property": ["Our DFT code, r²SCAN single point with Bader charges (12 atoms, 432 k-points): 58 s on 4 vCPUs (AMD EPYC)."]}}